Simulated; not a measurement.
{"material": "amorphous SiO₂/largely crystalline HfO₂ with an oxide layer of 75% Dy and 25% Ca", "family": "dipole layers between amorphous silica and largely crystalline hafnia", "design": {"dopant": "Ca", "codopant": "Dy", "share": 75}, "added_cations_1e14_per_cm2": {"Ca": 1.81, "Dy": 5.44}, "method": "Learned potentials made this structure. NEP89 quenched the two films, and PET-MAD relaxed them, and then, with every mass set to 25 u, melted the middle of the stack at 5000 K, held it at 3200 K for 4.5 ps, cooled it to 1400 K in 9 ps and then to 100 K, and relaxed it. r²SCAN in our DFT code at 500 eV (PAW, Γ point, dipole correction) then relaxed it for up to 12 steps, towards 0.12 eV/Å. Atoms tagged 0 stayed where the potentials put them, and those tagged 2 moved as one body. The undoped stacks' and crystalline oxides' values were calculated beforehand in our DFT code, with the same PAW files. A threshold shift is the vacuum step of a blank, which is the same stack with a layer of HfO₂, less this stack's. The learned potential is poor for open 4f shells, so it melted Y in place of Dy, and only the DFT relaxation tells the two apart. There Dy is trivalent, with its 4f electrons held in the core, so their levels are left out of the gap.", "check_against_measurements": "This method missed its check: for six elements, differences between mean shifts were 0.32 V off, where 0.25 was allowed and predicting no change gives 0.44. That supports a large change's direction, and not its size. The other quantities are unchecked. No measured shift was compared for Ca. Measured with Dy alone, in other stacks: about −0.25 V from a 1 nm cap, of which an unknown share reached the interface (Van Elshocht et al., Journal of Vacuum Science and Technology B 27, 209, 2009).", "limits": "There is no silicon channel, gate metal or fixed charge, and the layer was put at the interface by hand. The potentials have no explicit long-range electrostatics. PET-MAD's energies favour large dipoles more than r²SCAN's do, so it probably exaggerates differences between layers. The slab's free faces can set its gap. The melt's height is fixed by an assumed volume for each oxide, which the added thickness mostly repeats.", "note": "This is one small glass. Its step scatters from glass to glass by 0.6 to 1.2 V, depending on the layer, so only the mean of many is a prediction. A state's shares are as our DFT code divides it among the atoms, and another division would give other shares.", "caution": "Some of these results are doubtful; see the notes after them.", "zero_of_the_shifts": "The blank only adds HfO₂ to HfO₂, which should shift nothing, yet its vacuum step lies 0.26 ± 0.05 V from that of the stack with no layer, for an unknown cause. So the zero of these shifts is unsure by about that much, and those from the blank were mostly more negative than the measured ones.", "threshold_shift_of_all_cells_V": {"mean": -0.595, "standard_error": 0.078, "cells": 128, "mean_from_the_stack_with_no_layer": -0.33}, "r2SCAN": {"vacuum_step_hafnia_less_silica_eV": -1.09, "slab_gap_eV": 4.328, "highest_filled_state_shares": {"O": 0.94, "Si": 0.0, "Hf": 0.05, "Dy": 0.0, "Ca": 0.0}, "lowest_empty_state_shares": {"O": 0.43, "Si": 0.0, "Hf": 0.55, "Dy": 0.0, "Ca": 0.01}, "threshold_shift_V": -0.324, "largest_force_left_eV_per_angstrom": 0.104, "dopants": {"Ca": {"effective_coordination_number": 5.33, "oxygen_bond_angstrom": 2.417, "share_of_its_oxygens_on_Si": 0.62, "share_of_its_oxygens_on_Hf": 0.46}, "Dy": {"effective_coordination_number": 4.89, "oxygen_bond_angstrom": 2.217, "share_of_its_oxygens_on_Si": 0.59, "share_of_its_oxygens_on_Hf": 0.48}}, "Si_O_Si_bridges": 40, "oxygens_on_one_Si": 16, "O_O_bonds": 0}, "structure_from_the_learned_potentials": {"cell_angstrom": [10.5, 10.5, 29.0], "elements": "O O O O O Si Si O Si Si Si O Si Si O O O Si O Si Si O O Si Si Si O O O O O Si O O O O O O O O Si O O O Si O O O O O O O O Si O O O Si Si O Si Si Si O Si O Si O O O O O Hf O O O Hf O Hf O O O O O O O Hf O O O Hf Hf O O O O Hf O O O O O O Hf Hf O Hf O Hf O O Hf O O Hf Hf O O Hf O Hf O Hf O Hf O Hf O O Hf O Hf O O Hf O O O O O O O Hf Hf O Dy Dy Dy O Dy Dy Ca Dy O O O O Ca O O O O O", "tags": "1010110000001111001011010011000100110011101000010101110010110100101101102112222212121122122122212121111111122221112221122112111222121212212112111111111111111111111", "positions_angstrom": [[9.714, 7.313, 10.13], [6.463, 9.793, 5.178], [8.528, 6.102, 12.202], [7.145, 3.904, 5.559], [0.981, 0.096, 13.654], [9.349, 0.788, 8.902], [5.062, 9.721, 6.016], [4.737, 3.018, 6.102], [2.286, 0.317, 6.096], [1.471, 7.931, 7.364], [6.609, 5.971, 8.451], [3.157, 4.156, 7.832], [7.642, 2.621, 14.136], [9.641, 6.013, 11.097], [1.251, 8.323, 8.956], [8.224, 1.942, 15.483], [5.326, 6.929, 8.076], [5.747, 4.28, 6.294], [0.569, 5.526, 11.644], [3.699, 2.698, 7.292], [0.165, 8.623, 10.122], [4.668, 0.522, 10.471], [3.79, 0.089, 5.46], [1.58, 4.28, 11.824], [8.681, 3.822, 6.127], [6.807, 9.943, 8.445], [9.832, 10.017, 9.772], [4.238, 8.45, 11.15], [4.597, 8.189, 5.906], [6.177, 4.528, 7.844], [0.676, 4.201, 8.471], [5.021, 2.078, 10.127], [8.748, 3.639, 7.746], [8.982, 10.395, 5.239], [6.886, 4.018, 14.449], [6.507, 5.884, 10.033], [1.889, 9.407, 6.807], [8.011, 6.479, 7.73], [9.709, 2.17, 9.687], [7.714, 0.716, 8.926], [2.147, 4.512, 9.076], [4.516, 2.015, 8.51], [4.204, 0.286, 13.908], [9.978, 0.842, 7.455], [9.97, 1.032, 5.839], [5.452, 10.163, 7.555], [8.366, 7.775, 5.416], [6.531, 2.524, 10.485], [2.732, 6.909, 7.112], [0.633, 8.875, 11.652], [0.962, 0.732, 5.231], [10.435, 8.265, 14.27], [1.91, 3.56, 10.39], [0.062, 9.434, 13.098], [9.45, 2.54, 5.48], [2.49, 1.681, 6.969], [5.387, 5.107, 12.312], [7.912, 9.303, 5.757], [5.272, 9.598, 10.892], [6.413, 9.151, 9.779], [9.066, 6.73, 6.471], [4.207, 4.038, 12.507], [4.341, 6.862, 6.767], [4.889, 5.607, 5.862], [5.726, 0.1, 13.608], [9.337, 5.275, 5.789], [9.752, 3.687, 9.009], [6.206, 9.922, 12.196], [0.046, 7.358, 6.801], [2.653, 5.924, 9.575], [9.145, 4.694, 10.135], [7.828, 9.237, 7.391], [9.626, 9.376, 22.282], [3.679, 5.265, 16.291], [7.615, 6.617, 18.973], [0.239, 0.626, 22.003], [6.957, 7.625, 23.373], [5.806, 2.376, 23.812], [4.367, 2.374, 22.293], [2.998, 9.367, 23.755], [2.015, 2.33, 19.653], [0.554, 5.876, 23.818], [6.556, 9.767, 14.75], [5.807, 5.879, 23.812], [1.452, 2.422, 15.722], [7.633, 0.908, 18.344], [6.958, 4.126, 23.378], [2.997, 5.87, 23.766], [5.216, 7.67, 18.061], [0.239, 4.124, 22.006], [9.623, 2.376, 22.285], [5.228, 4.085, 15.628], [2.961, 0.624, 21.807], [5.486, 4.124, 21.997], [2.998, 2.366, 23.771], [2.08, 9.616, 19.551], [9.625, 5.876, 22.281], [4.973, 0.151, 18.08], [0.554, 2.373, 23.822], [7.897, 6.978, 15.38], [5.492, 2.341, 20.147], [10.039, 9.323, 20.23], [5.206, 2.417, 16.434], [0.972, 0.782, 19.986], [0.742, 3.908, 19.578], [4.073, 3.417, 13.98], [6.979, 6.914, 17.131], [5.488, 7.622, 21.987], [4.369, 5.872, 22.292], [2.964, 7.612, 21.807], [8.245, 2.38, 23.75], [6.258, 7.7, 20.0], [4.197, 2.916, 11.311], [10.396, 8.108, 18.045], [1.706, 7.621, 23.392], [1.704, 4.121, 23.398], [8.214, 4.126, 21.793], [2.38, 4.681, 18.541], [0.814, 8.35, 16.185], [8.214, 0.63, 21.793], [6.955, 0.626, 23.376], [5.019, 5.881, 20.095], [0.888, 7.73, 19.747], [8.245, 9.376, 23.743], [8.937, 9.668, 18.408], [9.997, 2.378, 20.269], [6.095, 0.532, 19.716], [2.962, 4.114, 21.814], [0.555, 9.374, 23.819], [4.371, 9.372, 22.284], [5.956, 5.134, 17.352], [1.706, 0.622, 23.394], [10.45, 0.548, 18.304], [0.242, 7.626, 21.998], [3.966, 5.804, 18.269], [5.806, 9.376, 23.806], [8.246, 5.88, 23.745], [4.815, 9.285, 20.21], [8.216, 7.624, 21.791], [9.647, 9.835, 16.193], [2.685, 7.3, 18.762], [5.484, 0.626, 21.991], [8.399, 8.824, 14.925], [3.584, 9.168, 18.307], [2.984, 5.091, 12.193], [2.423, 1.615, 13.98], [10.143, 1.773, 16.576], [1.592, 4.521, 16.42], [8.521, 2.822, 12.805], [7.325, 4.417, 11.686], [6.437, 0.707, 16.525], [8.012, 0.957, 11.621], [4.362, 6.427, 10.701], [7.379, 9.317, 19.772], [0.953, 6.478, 16.062], [6.507, 1.542, 13.571], [7.508, 8.921, 17.044], [6.671, 4.178, 19.85], [10.465, 3.666, 17.771], [1.345, 3.189, 12.926], [2.55, 9.199, 16.629], [0.133, 5.889, 20.131], [8.954, 9.823, 13.068]]}, "structure_after_r2SCAN": {"cell_angstrom": [10.5, 10.5, 29.0], "elements": "O O O O O Si Si O Si Si Si O Si Si O O O Si O Si Si O O Si Si Si O O O O O Si O O O O O O O O Si O O O Si O O O O O O O O Si O O O Si Si O Si Si Si O Si O Si O O O O O Hf O O O Hf O Hf O O O O O O O Hf O O O Hf Hf O O O O Hf O O O O O O Hf Hf O Hf O Hf O O Hf O O Hf Hf O O Hf O Hf O Hf O Hf O Hf O O Hf O Hf O O Hf O O O O O O O Hf Hf O Dy Dy Dy O Dy Dy Ca Dy O O O O Ca O O O O O", "tags": "1010110000001111001011010011000100110011101000010101110010110100101101102112222212121122122122212121111111122221112221122112111222121212212112111111111111111111111", "positions_angstrom": [[9.774, 7.271, 10.201], [6.463, 9.793, 5.178], [8.562, 6.017, 12.232], [7.145, 3.904, 5.559], [1.146, -0.05, 13.693], [9.366, 0.762, 8.906], [5.062, 9.721, 6.016], [4.737, 3.018, 6.102], [2.286, 0.317, 6.096], [1.471, 7.931, 7.364], [6.609, 5.971, 8.451], [3.157, 4.156, 7.832], [7.868, 2.434, 14.103], [9.682, 5.946, 11.135], [1.26, 8.313, 8.946], [8.498, 1.808, 15.458], [5.326, 6.929, 8.076], [5.747, 4.28, 6.294], [0.596, 5.415, 11.69], [3.699, 2.698, 7.292], [0.203, 8.591, 10.129], [4.75, 0.445, 10.438], [3.79, 0.089, 5.46], [1.632, 4.182, 11.83], [8.681, 3.822, 6.127], [6.807, 9.943, 8.445], [9.841, 9.983, 9.786], [4.277, 8.387, 11.139], [4.597, 8.189, 5.906], [6.177, 4.528, 7.844], [0.676, 4.201, 8.471], [5.055, 2.02, 10.119], [8.748, 3.639, 7.746], [8.982, 10.395, 5.239], [7.07, 3.83, 14.351], [6.526, 5.839, 10.035], [1.889, 9.407, 6.807], [8.011, 6.479, 7.73], [9.736, 2.15, 9.672], [7.73, 0.696, 8.944], [2.152, 4.502, 9.078], [4.516, 2.015, 8.51], [4.384, 0.112, 13.932], [9.978, 0.842, 7.455], [9.97, 1.032, 5.839], [5.452, 10.163, 7.555], [8.366, 7.775, 5.416], [6.558, 2.471, 10.495], [2.732, 6.909, 7.112], [0.774, 8.854, 11.614], [0.962, 0.732, 5.231], [10.642, 8.084, 14.201], [1.947, 3.516, 10.368], [0.22, 9.315, 13.094], [9.45, 2.54, 5.48], [2.49, 1.681, 6.969], [5.446, 4.997, 12.319], [7.912, 9.303, 5.757], [5.334, 9.516, 10.881], [6.455, 9.085, 9.747], [9.066, 6.73, 6.471], [4.264, 3.934, 12.514], [4.341, 6.862, 6.767], [4.889, 5.607, 5.862], [5.902, -0.101, 13.636], [9.337, 5.275, 5.789], [9.757, 3.666, 9.003], [6.304, 9.789, 12.171], [0.046, 7.358, 6.801], [2.676, 5.897, 9.607], [9.168, 4.661, 10.145], [7.828, 9.237, 7.391], [10.088, 9.018, 22.259], [3.957, 5.016, 16.305], [7.981, 6.292, 18.895], [0.701, 0.269, 21.979], [7.42, 7.268, 23.35], [6.268, 2.018, 23.789], [4.829, 2.017, 22.27], [3.46, 9.01, 23.732], [2.393, 1.989, 19.619], [1.016, 5.519, 23.795], [6.75, 9.52, 14.737], [6.269, 5.522, 23.789], [1.711, 2.196, 15.699], [7.981, 0.603, 18.306], [7.42, 3.769, 23.355], [3.459, 5.513, 23.743], [5.561, 7.334, 18.03], [0.702, 3.767, 21.982], [10.085, 2.019, 22.262], [5.458, 3.831, 15.588], [3.423, 0.267, 21.784], [5.949, 3.767, 21.973], [3.46, 2.009, 23.748], [2.452, 9.27, 19.524], [10.087, 5.519, 22.258], [5.322, -0.186, 18.041], [1.016, 2.016, 23.799], [8.172, 6.709, 15.303], [5.886, 1.985, 20.129], [10.418, 8.988, 20.185], [5.476, 2.151, 16.368], [1.342, 0.442, 19.933], [1.114, 3.568, 19.571], [4.194, 3.281, 13.979], [7.305, 6.591, 17.075], [5.95, 7.265, 21.964], [4.831, 5.515, 22.269], [3.426, 7.255, 21.783], [8.707, 2.022, 23.727], [6.638, 7.361, 19.958], [4.212, 2.806, 11.326], [10.748, 7.796, 17.975], [2.168, 7.264, 23.368], [2.167, 3.764, 23.375], [8.676, 3.768, 21.77], [2.721, 4.355, 18.531], [1.11, 8.081, 16.1], [8.676, 0.273, 21.77], [7.417, 0.269, 23.352], [5.429, 5.526, 20.072], [1.238, 7.405, 19.684], [8.707, 9.019, 23.72], [9.294, 9.353, 18.352], [10.386, 2.022, 20.241], [6.453, 0.171, 19.682], [3.424, 3.756, 21.791], [1.017, 9.016, 23.796], [4.833, 9.015, 22.261], [6.281, 4.815, 17.278], [2.169, 0.265, 23.37], [10.81, 0.232, 18.252], [0.704, 7.269, 21.974], [4.317, 5.464, 18.273], [6.269, 9.018, 23.782], [8.708, 5.522, 23.722], [5.204, 8.926, 20.175], [8.678, 7.266, 21.767], [9.911, 9.578, 16.178], [3.042, 6.956, 18.747], [5.947, 0.269, 21.968], [8.619, 8.575, 14.912], [3.935, 8.819, 18.264], [3.038, 4.99, 12.216], [2.603, 1.465, 13.906], [10.417, 1.508, 16.562], [1.871, 4.272, 16.423], [8.673, 2.649, 12.729], [7.389, 4.298, 11.72], [6.749, 0.47, 16.507], [8.119, 0.781, 11.62], [4.411, 6.349, 10.741], [7.757, 8.984, 19.74], [1.263, 6.223, 15.92], [6.736, 1.315, 13.617], [7.804, 8.615, 16.994], [7.086, 3.812, 19.841], [10.777, 3.381, 17.781], [1.462, 3.046, 12.902], [2.865, 8.846, 16.611], [0.508, 5.555, 20.113], [9.114, 9.68, 13.078]]}, "notes_on_the_results": {"known_limit": "Where our DFT code holds a lanthanide's 4f shell in the core, it uses pslibrary's PAW files with an added f projector. That projector was set by agreement with VASP, so a repeat in VASP isn't wholly independent. "}, "run_times": ["melt and quench of 2 cells with the learned potential PET-MAD, 64 runs (163 atoms): 2,611 to 8,496 s each on 4 vCPUs (AMD EPYC, Intel Xeon).", "r²SCAN relaxation in our DFT code, 128 runs (163 atoms): 133 to 1,072 s each on 16 vCPUs (AMD EPYC, Intel Xeon).", "HSE06 single point in our DFT code, 4 runs (163 atoms): 507 to 1,267 s each on 16 vCPUs (AMD EPYC, Intel Xeon)."]}